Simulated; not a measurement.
{"formula": "LaCuP", "space_group": "P-6m2", "property": "Bader charges", "method": {"name": "r²SCAN, with Bader's analysis of the density", "program": "our DFT code", "known_error": "In our tests on over 100 crystals, our DFT code's and VASP's mean charges of an element differed by 0.01 e in the median, and by about 0.3 e at most, in perchlorates, where our DFT code's match a calculation with all the electrons."}, "notes": ["A Bader charge is not an oxidation state: in a salt it's usually smaller, and in an alloy it also counts how the atoms share the space.", "Our own script averages the atoms' charges, and gives any maximum of the density on a bond between two like atoms of a non-metal or metalloid to those atoms.", "Electrons between the atoms, as in an electride, count as an atom's unless the density has a maximum there."], "caution": "The crystal's structure or ground state is in some doubt; see the notes after the results.", "values": {"mean_charges_e": {"La": 1.49, "Cu": -0.24, "P": -1.25}, "mean_basin_volumes_Å3": {"La": 22.1, "Cu": 15.8, "P": 22.5}}, "structure": {"cell": {"a": 4.032, "c": 4.282}, "sites": [["La", "1a", 0, 0, 0], ["Cu", "1d", "1/3", "2/3", 0.5], ["P", "1f", "2/3", "1/3", 0.5]], "relaxed_in": "r²SCAN", "starting_structure": "a calculated one from the Alexandria database"}, "ground_state": {"method": "r²SCAN", "program": "our DFT code", "energy_above_hull_meV_per_atom": 101, "magnetic_order": "ferromagnetic", "kind_of_order_is_decided_in_this_method": false}, "notes_on_the_results": {"notes": ["The remaining notes are on the crystal's structure and ground state.", "Another structure of this formula, one from Alexandria in space group P6_3/mmc, lies 15 meV per atom below the crystal.", "The magnetic order is undecided, since a rougher run with opposed spins, which are slight within the atomic spheres, ended near or below parallel spins and wasn't followed up. DFT often gives a metal weak moments that the real one lacks, so this one's may not be real."]}, "run_times": {"this_property": ["Our DFT code, r²SCAN single point with Bader charges (3 atoms, 4,624 k-points, spin-polarised): 2.5 min on 4 vCPUs (Intel Xeon)."]}}